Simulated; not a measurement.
{"series": "Permittivity and gap: rutile TiO₂ with 2 Al for Ti and 1 O vacancy in 8 formula units, in the lowest arrangement found, as a (101) film strained towards the lattice of IrO₂", "what_changes": "the share of the misfit", "about": "These values are gathered from the members' own records, and the series may have further members that aren't given here. A pair of members is compared in the methods that have both. The methods disagree on it if two put it in opposite orders, each by more than any stated margin, and it's otherwise too close to tell if one is within that margin. Signs are counted likewise. A percentage is null where the mean size is within the margin. Agreement between methods doesn't show that they're right.", "quantities": [{"quantity": "1000 over the static permittivity normal to the film", "methods_and_checks": ["DFT in VASP at 0 K, in small ordered cells, from structures that the learned potential PET-MAD proposed. Each functional has its own relaxations. A ferroelectric cell's permittivity is that of one frozen domain. So a dopant or strain that makes it more polar can lower it here, and yet raise it at room temperature, by bringing the Curie point nearer. No such permittivity has a check against measurements. Of the checks against measurements that bear on such cells, r²SCAN+rVV10 passed 1 and missed 4, as the members' records say. It missed the check of changes with doping and alloying. A doped cell is one arrangement in one shape of cell, either of which can decide the sign of a change. Undoped rutile TiO₂ is much too soft here. Its permittivity in r²SCAN+rVV10 is about 270 along a and 440 along c, against a measured 90 and 167 at room temperature, and 115 and 251 at 4 K (Samara and Peercy). So it probably turns polar too readily with strain or dopants. In PBEsol even the stress-free crystal distorts, by its vibration at (½, ½, ¼), which the real one doesn't."], "members": [{"member": "0%", "note": "As the cell repeats, its added Al atoms form endless sheets of sites under 4.7 Å apart. By formal charges, its ions' shifts give a polarisation in µC/cm² of 12.4 in r²SCAN+rVV10, 13.7 in PBEsol and 11.5 in the LDA.", "r²SCAN+rVV10": 17.0, "PBEsol": 14.9, "LDA": 17.1}, {"member": "50%", "note": "As the cell repeats, its added Al atoms form endless sheets of sites under 4.7 Å apart. By formal charges, its ions' shifts give a polarisation in µC/cm² of 12.3 in r²SCAN+rVV10, 13.5 in PBEsol and 11.4 in the LDA. Since the film keeps the shear of its dopants' order, lengths in its plane differ by up to 1.2% in r²SCAN+rVV10 from those of an unsheared film on that electrode, whose permittivity could differ by tens of percent. Its own record lists a doubt.", "r²SCAN+rVV10": 16.8, "PBEsol": 14.8, "LDA": 16.8}, {"member": "100%", "note": "As the cell repeats, its added Al atoms form endless sheets of sites under 4.7 Å apart. By formal charges, its ions' shifts give a polarisation in µC/cm² of 12.3 in r²SCAN+rVV10, 13.3 in PBEsol and 11.3 in the LDA. Since the film keeps the shear of its dopants' order, lengths in its plane differ by up to 1.2% in r²SCAN+rVV10 from those of an unsheared film on that electrode, whose permittivity could differ by tens of percent. Its own record lists a doubt.", "r²SCAN+rVV10": 16.6, "PBEsol": 14.6, "LDA": 16.6}], "agreement": {"margin": 0.4, "all methods": {"on_each_member's_sign": {"agree": 3, "disagree": 0}, "on_each_pair's_order": {"agree": 0, "disagree": 0, "too_close_to_tell": 3}}, "PBEsol against r²SCAN+rVV10": {"on_each_member's_sign": {"agree": 3, "disagree": 0}, "on_each_pair's_order": {"agree": 0, "disagree": 0, "too_close_to_tell": 3}, "mean_difference": -2.03, "mean_absolute_difference_as_percent_of_the_mean_size": 12.1, "mean_absolute_difference_in_changes_between_members_as_percent_of_their_mean_size": null}, "LDA against r²SCAN+rVV10": {"on_each_member's_sign": {"agree": 3, "disagree": 0}, "on_each_pair's_order": {"agree": 0, "disagree": 0, "too_close_to_tell": 3}, "mean_difference": 0.0333, "mean_absolute_difference_as_percent_of_the_mean_size": 0.2, "mean_absolute_difference_in_changes_between_members_as_percent_of_their_mean_size": null}}}, {"quantity": "1000 over the mean static permittivity", "methods_and_checks": ["DFT in VASP at 0 K, in small ordered cells, from structures that the learned potential PET-MAD proposed. Each functional has its own relaxations. A ferroelectric cell's permittivity is that of one frozen domain. So a dopant or strain that makes it more polar can lower it here, and yet raise it at room temperature, by bringing the Curie point nearer. No such permittivity has a check against measurements. Of the checks against measurements that bear on such cells, r²SCAN+rVV10 passed 1 and missed 4, as the members' records say. It missed the check of changes with doping and alloying. A doped cell is one arrangement in one shape of cell, either of which can decide the sign of a change. Undoped rutile TiO₂ is much too soft here. Its permittivity in r²SCAN+rVV10 is about 270 along a and 440 along c, against a measured 90 and 167 at room temperature, and 115 and 251 at 4 K (Samara and Peercy). So it probably turns polar too readily with strain or dopants. In PBEsol even the stress-free crystal distorts, by its vibration at (½, ½, ¼), which the real one doesn't."], "members": [{"member": "0%", "note": "As the cell repeats, its added Al atoms form endless sheets of sites under 4.7 Å apart. By formal charges, its ions' shifts give a polarisation in µC/cm² of 12.4 in r²SCAN+rVV10, 13.7 in PBEsol and 11.5 in the LDA.", "r²SCAN+rVV10": 23.8, "PBEsol": 22.1, "LDA": 23.1}, {"member": "50%", "note": "As the cell repeats, its added Al atoms form endless sheets of sites under 4.7 Å apart. By formal charges, its ions' shifts give a polarisation in µC/cm² of 12.3 in r²SCAN+rVV10, 13.5 in PBEsol and 11.4 in the LDA. Since the film keeps the shear of its dopants' order, lengths in its plane differ by up to 1.2% in r²SCAN+rVV10 from those of an unsheared film on that electrode, whose permittivity could differ by tens of percent. Its own record lists a doubt.", "r²SCAN+rVV10": 23.5, "PBEsol": 21.8, "LDA": 22.8}, {"member": "100%", "note": "As the cell repeats, its added Al atoms form endless sheets of sites under 4.7 Å apart. By formal charges, its ions' shifts give a polarisation in µC/cm² of 12.3 in r²SCAN+rVV10, 13.3 in PBEsol and 11.3 in the LDA. Since the film keeps the shear of its dopants' order, lengths in its plane differ by up to 1.2% in r²SCAN+rVV10 from those of an unsheared film on that electrode, whose permittivity could differ by tens of percent. Its own record lists a doubt.", "r²SCAN+rVV10": 23.1, "PBEsol": 21.5, "LDA": 22.5}], "agreement": {"margin": 0.4, "all methods": {"on_each_member's_sign": {"agree": 3, "disagree": 0}, "on_each_pair's_order": {"agree": 1, "disagree": 0, "too_close_to_tell": 2}}, "PBEsol against r²SCAN+rVV10": {"on_each_member's_sign": {"agree": 3, "disagree": 0}, "on_each_pair's_order": {"agree": 1, "disagree": 0, "too_close_to_tell": 2}, "mean_difference": -1.67, "mean_absolute_difference_as_percent_of_the_mean_size": 7.1, "mean_absolute_difference_in_changes_between_members_as_percent_of_their_mean_size": 14.3}, "LDA against r²SCAN+rVV10": {"on_each_member's_sign": {"agree": 3, "disagree": 0}, "on_each_pair's_order": {"agree": 1, "disagree": 0, "too_close_to_tell": 2}, "mean_difference": -0.667, "mean_absolute_difference_as_percent_of_the_mean_size": 2.8, "mean_absolute_difference_in_changes_between_members_as_percent_of_their_mean_size": 14.3}}}, {"quantity": "the permittivity between fields of ±1 MV/cm normal to the film", "methods_and_checks": ["DFT in VASP at 0 K, in small ordered cells, from structures that the learned potential PET-MAD proposed. Each functional has its own relaxations. Of the checks against measurements that bear on such cells, r²SCAN+rVV10 passed none and missed 1, as the members' records say. A doped cell is one arrangement in one shape of cell, either of which can decide the sign of a change."], "members": [{"member": "0%", "note": "As the cell repeats, its added Al atoms form endless sheets of sites under 4.7 Å apart.", "r²SCAN+rVV10": 58.1, "PBEsol": 65.8, "LDA": 58.0}, {"member": "50%", "note": "As the cell repeats, its added Al atoms form endless sheets of sites under 4.7 Å apart. Since the film keeps the shear of its dopants' order, lengths in its plane differ by up to 1.2% in r²SCAN+rVV10 from those of an unsheared film on that electrode, whose permittivity could differ by tens of percent. Its own record lists a doubt.", "r²SCAN+rVV10": 58.8, "PBEsol": 66.5, "LDA": 58.7}, {"member": "100%", "note": "As the cell repeats, its added Al atoms form endless sheets of sites under 4.7 Å apart. Since the film keeps the shear of its dopants' order, lengths in its plane differ by up to 1.2% in r²SCAN+rVV10 from those of an unsheared film on that electrode, whose permittivity could differ by tens of percent. Its own record lists a doubt.", "r²SCAN+rVV10": 59.5, "PBEsol": 67.2, "LDA": 59.4}], "agreement": {"margin": 1.8, "all methods": {"on_each_member's_sign": {"agree": 3, "disagree": 0}, "on_each_pair's_order": {"agree": 0, "disagree": 0, "too_close_to_tell": 3}}, "PBEsol against r²SCAN+rVV10": {"on_each_member's_sign": {"agree": 3, "disagree": 0}, "on_each_pair's_order": {"agree": 0, "disagree": 0, "too_close_to_tell": 3}, "mean_difference": 7.7, "mean_absolute_difference_as_percent_of_the_mean_size": 13.1, "mean_absolute_difference_in_changes_between_members_as_percent_of_their_mean_size": null}, "LDA against r²SCAN+rVV10": {"on_each_member's_sign": {"agree": 3, "disagree": 0}, "on_each_pair's_order": {"agree": 0, "disagree": 0, "too_close_to_tell": 3}, "mean_difference": -0.1, "mean_absolute_difference_as_percent_of_the_mean_size": 0.2, "mean_absolute_difference_in_changes_between_members_as_percent_of_their_mean_size": null}}}, {"quantity": "the gap, in eV", "methods_and_checks": ["DFT in VASP at 0 K, in small ordered cells, from structures that the learned potential PET-MAD proposed. Each functional has its own relaxations, but for the hybrids and any G₀W₀, which are on the r²SCAN+rVV10 structures. Of the checks against measurements that bear on such cells, HSE06 passed 1 and missed none, as the members' records say. A doped cell is one arrangement in one shape of cell, either of which can decide the sign of a change."], "members": [{"member": "0%", "note": "As the cell repeats, its added Al atoms form endless sheets of sites under 4.7 Å apart.", "r²SCAN+rVV10": 2.57, "PBEsol": 2.17, "LDA": 2.14, "HSE06": 3.8, "dielectric-dependent hybrid": 3.78}, {"member": "50%", "note": "As the cell repeats, its added Al atoms form endless sheets of sites under 4.7 Å apart. Since the film keeps the shear of its dopants' order, lengths in its plane differ by up to 1.2% in r²SCAN+rVV10 from those of an unsheared film on that electrode, whose permittivity could differ by tens of percent. Its own record lists a doubt.", "r²SCAN+rVV10": 2.57, "PBEsol": 2.17, "LDA": 2.14, "HSE06": 3.8, "dielectric-dependent hybrid": 3.78}, {"member": "100%", "note": "As the cell repeats, its added Al atoms form endless sheets of sites under 4.7 Å apart. Since the film keeps the shear of its dopants' order, lengths in its plane differ by up to 1.2% in r²SCAN+rVV10 from those of an unsheared film on that electrode, whose permittivity could differ by tens of percent. Its own record lists a doubt.", "r²SCAN+rVV10": 2.57, "PBEsol": 2.18, "LDA": 2.15, "HSE06": 3.81, "dielectric-dependent hybrid": 3.78}], "agreement": {"margin": 0.02, "all methods": {"on_each_member's_sign": {"agree": 3, "disagree": 0}, "on_each_pair's_order": {"agree": 0, "disagree": 0, "too_close_to_tell": 3}}, "PBEsol against r²SCAN+rVV10": {"on_each_member's_sign": {"agree": 3, "disagree": 0}, "on_each_pair's_order": {"agree": 0, "disagree": 0, "too_close_to_tell": 3}, "mean_difference": -0.397, "mean_absolute_difference_as_percent_of_the_mean_size": 15.4, "mean_absolute_difference_in_changes_between_members_as_percent_of_their_mean_size": null}, "LDA against r²SCAN+rVV10": {"on_each_member's_sign": {"agree": 3, "disagree": 0}, "on_each_pair's_order": {"agree": 0, "disagree": 0, "too_close_to_tell": 3}, "mean_difference": -0.427, "mean_absolute_difference_as_percent_of_the_mean_size": 16.6, "mean_absolute_difference_in_changes_between_members_as_percent_of_their_mean_size": null}, "HSE06 against r²SCAN+rVV10": {"on_each_member's_sign": {"agree": 3, "disagree": 0}, "on_each_pair's_order": {"agree": 0, "disagree": 0, "too_close_to_tell": 3}, "mean_difference": 1.23, "mean_absolute_difference_as_percent_of_the_mean_size": 48.0, "mean_absolute_difference_in_changes_between_members_as_percent_of_their_mean_size": null}, "dielectric-dependent hybrid against r²SCAN+rVV10": {"on_each_member's_sign": {"agree": 3, "disagree": 0}, "on_each_pair's_order": {"agree": 0, "disagree": 0, "too_close_to_tell": 3}, "mean_difference": 1.21, "mean_absolute_difference_as_percent_of_the_mean_size": 47.1, "mean_absolute_difference_in_changes_between_members_as_percent_of_their_mean_size": null}}}]}